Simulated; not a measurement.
{"formula": "MnIn2Se2S2", "space_group": "R3m", "property": "magnetic ground state among collinear orders", "method": {"name": "r²SCAN+rVV10", "program": "dft", "known_error": "On metals of V to Ni other than oxides and halides in our tests, it told rightly whether a magnet has a net moment or is an antiferromagnet in 82 of 96, made strong magnets' net moments 14% too large on average, and gave moments to 13 of 22 that have no magnetic order. Its competing phases and elements may have used any of our builds. Put on one zero, their energies agreed within 0.13 meV per atom in nine of ten, but about one magnetic run in fifty ended in another state."}, "notes": ["The moments are spins alone, and a site's is that within a sphere whose radius is about 0.4 of its atom's shortest bond.", "Plain r²SCAN's moments in the antiferromagnetic metals that we tested were about right where the measured ones are large, but 1 to 2 μB too high where those are about 2 μB or less. Plain r²SCAN also gives moments, small or large, to many metals that have no magnetic order."], "caution": "Some of these results are doubtful; see the notes after them.", "structure": {"cell": {"a": 4.026, "c": 36.718}, "sites": [["Mn", "3a", 0, 0, 0], ["In", "3a", 0, 0, 0.2229], ["In", "3a", 0, 0, 0.4427], ["Se", "3a", 0, 0, 0.5129], ["Se", "3a", 0, 0, 0.9268], ["S", "3a", 0, 0, 0.0844], ["S", "3a", 0, 0, 0.3452]], "relaxed_in": "r²SCAN+rVV10", "starting_structure": "a calculated one from the Alexandria database"}, "values": {"magnetic_order": "antiferromagnetic", "kind_of_order_is_decided_in_this_method": true, "net_moment_μB_per_formula_unit": 0.0, "site_moments_μB": {"Mn": [4.09, -4.09]}, "list_of_orders": [{"order": "the ground state's order (spins opposed in 2/3 of the Mn–Mn pairs at 4.04 Å, 2/3 at 7.00 Å and 2/3 at 12.49 Å)", "energy_meV_per_magnetic_atom": -87}, {"order": "spins opposed in 2/3 of the Mn–Mn pairs at 4.04 Å, 1/3 at 7.00 Å and 2/3 at 12.49 Å", "energy_meV_per_magnetic_atom": -85}, {"order": "spins opposed in 2/3 of the Mn–Mn pairs at 4.04 Å, 2/3 at 7.00 Å and 1/3 at 12.49 Å", "energy_meV_per_magnetic_atom": -84}, {"order": "spins opposed in none of the Mn–Mn pairs at 4.04 Å, none at 7.00 Å and all at 12.49 Å", "energy_meV_per_magnetic_atom": -0.3}, {"order": "parallel spins", "energy_meV_per_magnetic_atom": 0}]}, "ground_state": {"method": "r²SCAN+rVV10", "program": "dft", "energy_above_hull_meV_per_atom": 80}, "notes_on_the_results": {"notes": ["By their coarse meshes of k-points, the list's energies can be several meV off.", "Spins are opposed in 2/3 of the Mn–Mn pairs at 4.03 Å. The spins form alternating (012) layers, 3.4 Å apart.", "This is the lowest state found from five collinear starts. The list's distances and energies, per Mn, are from rougher runs with fewer k-points, on the structure relaxed from parallel spins. With the two compared states relaxed and with the full k-points, this state lies 89 meV per Mn below parallel spins.", "By our own fit to the orders' energies, the Mn–Mn pairs at 4.04 Å favour opposed spins, yet this order has 1/3 of them parallel. So a non-collinear order, which this search leaves out, is likely to be lower.", "In its magnetic order, a distortion strains the crystal by up to 0.4% and shifts atoms by up to 0.02 Å, which is averaged out in the structure that is given. Before that averaging, Mn has 4 S (1 at 2.35, 2 at 2.37 and 1 at 3.10 Å).", "The ground state's bands, in r²SCAN+rVV10, touch or overlap only slightly, and that functional can close a real gap."]}}